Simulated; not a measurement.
{"material": "amorphous Hf₅₄Y₃₀Al₁₆ oxynitride with 40% N", "family": "amorphous high-κ oxides", "design": {"base": "Hf", "second": "Y", "second_percent": 30, "third": "Al", "third_percent": 16, "fourth": null, "fourth_percent": 0, "nitrogen": 40}, "nominal_atomic_percent": {"Al": 6.46, "Hf": 21.82, "N": 23.84, "O": 35.76, "Y": 12.12}, "method": "The learned potential PET-MAD-S 1.6 cooled 6 melts of about 99 atoms (starting temperature 4300 to 4500 K) at 94 to 99 K/ps, with its pressure corrected to DFT's, to 45% of their starting temperature, and then to 300 K in a few ps. r²SCAN+rVV10 then relaxed each glass's atoms and volume at 0 K. Springs kept the hot anions from pairing. So fast a quench leaves more disorder than a real glass has, and the composition may really crystallise or unmix. VASP then calculated the cells in r²SCAN+rVV10 at one k-point, without spin. A cell counts as relaxed if no force is over 0.15 eV/Å. A learned potential proposes how the ions follow a strain or a field, and directions in which it slides are pinned. That can leave one cell's modulus a fifth too high. The moduli are Voigt's averages, an upper bound. Neighbours are counted within 1.32 times the cation's usual distance to its three nearest anions, and their means are over the cations. The mean bond length averages each kind of bond's median. The formation energy is from the elements' crystals and molecules, whose runs had their own cutoff and k-meshes, with no correction. The electrons' responses are plain r²SCAN's. The spectrum is of independent electrons on a finer mesh, with the empty bands raised by HSE06's shift. Tauc's line is fitted where α is 30,000 to 200,000 per cm, and no gap is given where it ends well below the cells' lowest transitions. The index is at 633 nm, from ε∞ in a finite field, with that spectrum's dispersion.", "check_against_measurements": {"summary": "Against measurements on dense films and bulk glasses of oxides and oxynitrides, this method's mean error, and its root-mean-square error in a change, were: density 1% low and 5% (45 cases); Young's modulus 18% low and 21% (29 cases); index 1% high and 3% (34 cases); dielectric constant κ 3% low and 37% (76 cases); Tauc gap 13% low and 23% (31 cases, and 1 with no value). Over amorphous materials of all sorts, they were 1% high and 2% for 50 bond lengths, and 1% high and 13% for 53 coordination numbers. No formation energy or thermal conductivity was compared.", "properties": {"density": {"bar": "met", "least_change_taken_as_resolved": "12%"}, "Young's modulus": {"bar": "missed, with an error in a change of 21% (23% among films), against a bar of 11% and 64% for predicting no change", "least_change_taken_as_resolved": "26%"}, "refractive index": {"bar": "missed, with an error in a change of 4.1% among films, against a bar of 3.5% and 19% for predicting no change", "least_change_taken_as_resolved": "7%"}, "dielectric constant κ": {"bar": "missed, with an error in a change of 37% (45% among films), against a bar of 15% and 90% for predicting no change", "least_change_taken_as_resolved": "57%"}, "Tauc gap": {"bar": "missed, with an error in a change of 23%, against a bar of 9% and 39% for predicting no change", "least_change_taken_as_resolved": "26%"}, "mean bond length": {"bar": "missed, with an error in a change of 2.7% among films, against a bar of 2% and 22% for predicting no change", "least_change_taken_as_resolved": "4%"}, "mean coordination number": {"bar": "missed, with an error in a change of 13% (15% among films), against a bar of 10% and 69% for predicting no change", "least_change_taken_as_resolved": "17%"}}}, "density_g_per_cm3": {"mean": 7.634, "standard_error": 0.038, "cells": 6}, "youngs_modulus_gpa": {"mean": 144.759, "standard_error": 4.541, "cells": 6}, "refractive_index": {"mean": 2.281, "standard_error": 0.006, "cells": 4}, "static_dielectric_constant": {"mean": 20.416, "standard_error": 0.877, "cells": 4}, "tauc_gap_ev": {"mean": 3.601, "standard_error": 0.014, "cells": 4}, "mean_coordination": {"mean": 5.675, "standard_error": 0.053, "cells": 6}, "mean_bond_length_angstrom": {"mean": 2.167, "standard_error": 0.003, "cells": 6}, "formation_energy_ev_per_atom": {"mean": -2.852, "standard_error": 0.012, "cells": 6}, "reuss_lower_bound_on_youngs_modulus_gpa": 116.833, "neighbours": {"Al": {"N": {"number": 1.684, "median_distance_angstrom": 1.872}, "O": {"number": 2.605, "median_distance_angstrom": 1.817}}, "Hf": {"N": {"number": 2.769, "median_distance_angstrom": 2.121}, "O": {"number": 2.946, "median_distance_angstrom": 2.132}}, "N": {"Al": {"number": 0.451, "median_distance_angstrom": 1.872}, "Hf": {"number": 2.535, "median_distance_angstrom": 2.121}, "Y": {"number": 1.12, "median_distance_angstrom": 2.398}}, "O": {"Al": {"number": 0.467, "median_distance_angstrom": 1.817}, "Hf": {"number": 1.807, "median_distance_angstrom": 2.132}, "Y": {"number": 1.401, "median_distance_angstrom": 2.325}}, "Y": {"N": {"number": 2.208, "median_distance_angstrom": 2.398}, "O": {"number": 4.125, "median_distance_angstrom": 2.325}}}, "spectrum": {"note": "Near and below the gap it includes the defect states that so fast a quench leaves.", "photon_energy_ev": [2.6, 3.1, 3.6, 4.1, 4.6, 5.1, 5.6, 6.1, 6.6], "epsilon_2": [0.0, 0.0, 0.068, 0.461, 1.443, 2.746, 3.69, 4.641, 5.175]}, "notes_on_the_results": {"remarks": ["HSE06's highest filled and lowest empty levels at Γ, which may be a defect's, lie 3.74, 3.40, 3.59, 3.65 eV apart in the cells. It puts the six levels on each side of the gap 0.81 eV further apart, on average, than r²SCAN does.", "Tauc's line is fitted to the cells' mean r²SCAN spectrum of independent electrons, raised by that much, where α is 30,000 to 200,000 cm⁻¹. α first reaches 10,000 cm⁻¹ at 3.70 eV and 100,000 cm⁻¹ at 4.50 eV.", "The cells' own indices are 2.268, 2.274, 2.291, 2.292, and those cells' mean density is 7.613 g/cm³."]}, "run_times": ["melt and quench on the learned potential PET-MAD-S 1.6 (with VASP's single points, to correct its pressure), 6 runs (99 atoms): 5,927 to 6,587 s each on 4 vCPUs (AMD EPYC, Intel Xeon).", "r²SCAN+rVV10 relaxation in VASP, 6 runs (99 atoms): 351 to 2,040 s each on 16 vCPUs (AMD EPYC, Intel Xeon).", "r²SCAN response to a field in VASP, 4 runs (99 atoms): 823 to 2,092 s each on 16 vCPUs (AMD EPYC, Intel Xeon).", "r²SCAN+rVV10 force constants in VASP, 4 runs (99 atoms): 491 to 962 s each on 16 vCPUs (AMD EPYC, Intel Xeon).", "r²SCAN+rVV10 elastic constants in VASP, 6 runs (99 atoms): 734 to 1,566 s each on 16 vCPUs (AMD EPYC, Intel Xeon).", "HSE06 levels in VASP, 4 runs (99 atoms): 181 to 409 s each on 16 vCPUs (AMD EPYC, Intel Xeon).", "r²SCAN optical spectrum in VASP, 4 runs (99 atoms): 600 to 1,168 s each on 16 vCPUs (AMD EPYC, Intel Xeon)."]}